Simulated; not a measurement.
{"formula": "C8H16HgMnN12S8", "space_group": "I-4", "property": "electric field gradients and quadrupole couplings", "method": {"name": "r²SCAN+rVV10", "program": "dft", "known_error": "These runs use the DFT code's usual PAW data, as the ground state did."}, "notes": ["The gradients are for atoms at rest. Vzz is the tensor's principal value of largest size. A coupling is the size of eQVzz/h, for the isotope's tabulated quadrupole moment Q (Stone, IAEA, INDC(NDS)-0833, 2021). A site's number counts its element's sites in the structure's order.", "Spin–orbit coupling is left out, which can move the gradients at and beside Hg. In our tests it moved some heavy elements' by next to nothing, and Bi's in Bi₂Se₃ by over half.", "We haven't compared a gradient at Hg with measurement, so the known error doesn't cover it.", "The gradients are those of the magnetic state, whose order, uneven filling of the orbitals or slight distortion can give a site a gradient or an asymmetry that the structure's symmetry forbids. Where it makes a site's atoms differ, the largest is given. An NQR line leaves out the hyperfine field of that order, which would split it.", "Our tests had no ²H, and no ¹⁴N in a molecule. Where water or a CH₃, NH₃ or NH₄ group turns, a measured coupling is an average, and can be far smaller.", "The remaining notes are on the crystal's structure and ground state.", "Without a U, the gap in r²SCAN+rVV10 of a compound with moments on an open d shell can be several times too narrow.", "r²SCAN+rVV10 can choose the wrong magnetic order, or give one to a crystal that really has none."], "caution": "The crystal's structure or ground state is in some doubt; see the notes after the results.", "values": {"sites": {"Hg": {"Vzz_1e21_V_per_m2": 12.1, "asymmetry": 0.0, "Vzz_axis": "along c", "isotope": "201Hg", "quadrupole_coupling_size_MHz": 113, "highest_NQR_line_MHz": 56.7}, "Mn": {"Vzz_1e21_V_per_m2": 4.16, "asymmetry": 0.0, "isotope": "55Mn", "quadrupole_coupling_size_MHz": 33.2, "highest_NQR_line_MHz": 9.97}, "C1": {"Vzz_1e21_V_per_m2": 3.36, "asymmetry": 0.11}, "C2": {"Vzz_1e21_V_per_m2": -3.82, "asymmetry": 0.03}, "N1": {"Vzz_1e21_V_per_m2": -7.34, "asymmetry": 0.3, "isotope": "14N", "quadrupole_coupling_size_MHz": 3.63, "highest_NQR_line_MHz": 2.99}, "N2": {"Vzz_1e21_V_per_m2": -2.69, "asymmetry": 0.09, "isotope": "14N", "quadrupole_coupling_size_MHz": 1.33, "highest_NQR_line_MHz": 1.02}, "N3": {"Vzz_1e21_V_per_m2": -6.87, "asymmetry": 0.37, "isotope": "14N", "quadrupole_coupling_size_MHz": 3.4, "highest_NQR_line_MHz": 2.86}, "H1": {"Vzz_1e21_V_per_m2": 3.3, "asymmetry": 0.18, "isotope": "2H", "quadrupole_coupling_size_MHz": 0.228, "highest_NQR_line_MHz": 0.182}, "H2": {"Vzz_1e21_V_per_m2": 3.43, "asymmetry": 0.17, "isotope": "2H", "quadrupole_coupling_size_MHz": 0.237, "highest_NQR_line_MHz": 0.188}, "H3": {"Vzz_1e21_V_per_m2": 3.23, "asymmetry": 0.19, "isotope": "2H", "quadrupole_coupling_size_MHz": 0.223, "highest_NQR_line_MHz": 0.178}, "H4": {"Vzz_1e21_V_per_m2": 3.25, "asymmetry": 0.19, "isotope": "2H", "quadrupole_coupling_size_MHz": 0.225, "highest_NQR_line_MHz": 0.179}, "S1": {"Vzz_1e21_V_per_m2": 20.3, "asymmetry": 0.46, "isotope": "33S", "quadrupole_coupling_size_MHz": 34.1, "highest_NQR_line_MHz": 17.6}, "S2": {"Vzz_1e21_V_per_m2": 20.4, "asymmetry": 0.07, "isotope": "33S", "quadrupole_coupling_size_MHz": 34.2, "highest_NQR_line_MHz": 17.1}}}, "structure": {"cell": {"a": 17.358, "c": 3.995}, "sites": [["Hg", "2a", 0, 0, 0], ["Mn", "2c", 0, 0.5, 0.25], ["C", "8g", 0.0468, 0.1974, 0.1947], ["C", "8g", 0.0992, 0.6289, 0.8678], ["N", "8g", 0.0275, 0.27, 0.2544], ["N", "8g", 0.0647, 0.5791, 1.0011], ["N", "8g", 0.1125, 0.1822, 0.041], ["H", "8g", 0.0237, 0.7179, 0.3643], ["H", "8g", 0.0626, 0.3142, 0.1908], ["H", "8g", 0.1279, 0.1272, -0.0133], ["H", "8g", 0.1456, 0.2261, -0.0472], ["S", "8g", 0.0148, 0.8732, 0.3417], ["S", "8g", 0.1458, 0.6983, 0.6894]], "relaxed_in": "r²SCAN+rVV10", "starting_structure": "a measured one from the Crystallography Open Database"}, "ground_state": {"method": "r²SCAN+rVV10", "program": "dft", "energy_above_hull_meV_per_atom": 87, "magnetic_order": "ferromagnetic", "kind_of_order_is_decided_in_this_method": false}, "notes_on_the_results": {"notes": ["The remaining notes are on the crystal's structure and ground state.", "Its volume ends 5% smaller than in the measured structure from which it began. The calculation leaves out thermal and zero-point expansion.", "The magnetic order is undecided, since the lowest states are too close to rank with confidence."]}, "run_times": {"this_property": ["r²SCAN+rVV10 single point with electric field gradients (46 atoms, 96 k-points, spin-polarised): 2.9 min on 4 vCPUs (Intel Xeon)."]}}